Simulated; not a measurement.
{"formula": "Hf4In5Ga2", "space_group": "P2/m", "property": "plasma frequency and Fermi velocity", "method": {"name": "r²SCAN", "program": "The DFT code and BoltzTraP2 26.3.1", "known_error": "In our tests on 28 metals, its plasma frequencies missed the measured ones by 13% in the median and were mostly too high, most of all in the magnets Fe and FeSn, at 1.7 and 2.6 times the measured."}, "notes": ["BoltzTraP2 interpolated the bands from 258 irreducible k-points. The sums over the Fermi surface are at 300 K, without spin–orbit coupling. The plasma frequency is Drude's, unscreened. All electrons are taken to have one mean free path λ, which isn't calculated. Correlations that make electrons heavier are left out."], "values": {"plasma_frequency_eV": 2.61, "rms_fermi_velocity_1e5_m_per_s": 4.03, "resistivity_times_mean_free_path_1e-16_ohm_m2": 31.8, "lowest_plasma_frequency_eV": 1.69, "highest_plasma_frequency_eV": 3.52, "resistivity_times_mean_free_path_along_best_axis_1e-16_ohm_m2": 21.0, "resistivity_times_mean_free_path_along_worst_axis_1e-16_ohm_m2": 59.1}, "structure": {"cell": {"a": 7.626, "b": 3.132, "c": 9.536, "beta": 94.46}, "sites": [["Hf", "2m", 0.2475, 0, 0.5585], ["Hf", "2m", 0.3201, 0, 0.1293], ["In", "1b", 0, 0.5, 0], ["In", "2n", 0.0538, 0.5, 0.3144], ["In", "2n", 0.326, 0.5, 0.8474], ["Ga", "2n", 0.4367, 0.5, 0.3679]], "relaxed_in": "r²SCAN", "starting_structure": "a calculated one from the Alexandria database"}, "ground_state": {"method": "r²SCAN", "program": "dft", "energy_above_hull_meV_per_atom": 90, "magnetic_order": "none"}, "notes_on_the_results": {"notes": ["The plasma frequency is 3.52 eV along b, 2.28 at 16° from the normal to the bc plane and 1.69 at 16° from c, with a root mean square of 2.61. On their own k-mesh, these sums have 0.33 states per eV and atom at the Fermi level.", "The resistivity times λ is 21.0 × 10⁻¹⁶ Ω m² along b, 33.8 at 8° from the normal to the bc plane and 59.1 at 8° from c, with a harmonic mean of 31.8."]}, "run_times": {"this_property": ["r²SCAN single point with band energies, 3 runs (11 atoms, 192 k-points): from 15 s (bands at 95 k-points) to 35 s (bands at 320 k-points) on 16 vCPUs (Intel Xeon), summing to 76 s.", "BoltzTraP2, band interpolation and Boltzmann transport, 2 runs (11 atoms, 5 bands): 3 s (95 irreducible k-points) and 3 s (258 irreducible k-points) on 4 vCPUs (AMD EPYC).", "Together these used 21 vCPU-minutes."]}}